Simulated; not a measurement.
{"formula": "Sc5Pd2Ga5", "space_group": "Immm", "property": "optical response and colour of a metal", "method": {"name": "r²SCAN", "program": "dft", "known_error": "In our tests on 21 metals, its reflectance near 633 nm missed the measured one by 4 percentage points in the median, but by 19 to 28 in copper, TiN and AuAl₂, and in an earlier test by 38 in VN."}, "notes": ["The spectrum is that of independent particles, without local fields or spin–orbit coupling. The free electrons' damping isn't calculated, but taken as 0.1 eV. The transitions between bands are smeared by 0.1 eV, and their lifetimes, which would smooth peaks and dips, are left out.", "A reflectance is a flat surface's at normal incidence, and the colour is that of its mirror reflection in daylight. They and ε are means over polarisations. The film is free-standing and has that mean ε, and the sunlight is AM1.5G. The sphere is far smaller than the wavelength, and a value for a range is a mean over photon energy.", "The lowest plasmon is taken as the first energy at which ε₁ rises through zero with an ε₂ under 2, or under 5 if that zero is sharp. The strongest peak of energy loss can lie far higher. Over 8 eV ε₁ often grazes zero, so the plasmon can be many eV wide, and another zero could have counted. Its energy hasn't been tested against measurement."], "values": {"unscreened_plasma_energy_of_free_electrons_eV": 2.7, "least_unscreened_plasma_energy_over_polarisations_eV": 2.47, "polarisation_of_plasmon_and_onset": "along c", "lowest_plasmon_eV": 14.18, "interband_onset_eV": null, "reflectance_percent": {"450 nm": 54, "550 nm": 53, "633 nm": 53, "650 nm": 53}, "permittivity_at_633_nm": {"ε1": 1.1, "ε2": 21}, "interband_ε2": {"0.5 eV": 60, "0.75 eV": 33, "1 eV": 30, "1.25 eV": 27, "1.5 eV": 23, "2 eV": 21, "3 eV": 11, "5 eV": 10}, "colour_CIELAB": {"L*": 78, "a*": 0, "b*": 0, "C*": 0}, "sunlight_absorbed_by_an_opaque_piece_percent": 45, "daylight_through_a_10_nm_film_percent": 23, "width_of_hyperbolic_range_eV": 0.0, "absorption_of_a_small_sphere_in_water_um2_per_um3": {"400 to 700 nm": 16, "700 to 1350 nm": 5.4}, "mean_interband_ε2_from_800_to_2500_nm": 32}, "structure": {"cell": {"a": 4.31, "b": 8.754, "c": 11.664}, "sites": [["Sc", "2a", 0, 0, 0], ["Sc", "8l", 0, 0.3062, 0.145], ["Pd", "4j", 0.5, 0, 0.16], ["Ga", "2c", 0.5, 0.5, 0], ["Ga", "4h", 0, 0.2928, 0.5], ["Ga", "4i", 0, 0, 0.2713]], "relaxed_in": "r²SCAN", "starting_structure": "a calculated one from the Alexandria database"}, "ground_state": {"method": "r²SCAN", "program": "dft", "energy_above_hull_meV_per_atom": 38, "magnetic_order": "none"}, "notes_on_the_results": {"notes": ["The free electrons' plasma energy is 2.70 eV (2.7 along a, 2.5 along b and 2.9 along c). The plasmon is given for light polarised along c, where the crystal conducts best. That polarisation's ε₁ first rises through zero at 0.87 eV, but with an ε₂ of 36 that is too damped to count as a plasmon. The lowest zero that is sharp, or has little loss, is the plasmon at 14.18 eV.", "For light polarised along c, the ε₂ of the transitions between bands is already over 1 at 0.3 eV, the lowest energy that is looked at, so no onset is given. A clear window, in which it stays under 1 just above the plasmon, is looked for only where the plasmon lies under 5 eV.", "At 633 nm, by axis, ε is 5.3 + 17i along a, 0.67 + 21i along b and −2.6 + 27i along c. Depending on the polarisation, it reflects 47% along a, 54% along b and 60% along c, a contrast of 13 points.", "The absorption of a small sphere of it in water has no strong, clear peak between 0.5 and 5 eV, but rises to 51 μm² per μm³ by 5 eV. The sphere's plasmon needs ε₁ near −3.5 and a small ε₂.", "From 1.59 eV to 2.74 eV, ε₁ is negative for one polarisation and positive for another, and that is the widest of several such stretches. But to count as hyperbolic it has to be larger in size than ε₂ in both, and no such range is 0.05 eV wide. Within that stretch it comes nearest at 2.16 eV, where ε is 4.8 + 17i along a, −0.61 + 19i along b and −6.1 + 21i along c."]}, "run_times": {"this_property": ["r²SCAN single point with independent-particle optics (12 atoms, 288 k-points, 144-point k-mesh for the optics, 180 bands, k·p interpolation between the k-points): 2.2 min on 4 vCPUs (AMD EPYC)."]}}